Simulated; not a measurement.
{"formula": "Y3Rh2Cu", "space_group": "P4/mmm", "property": "plasma frequency and Fermi velocity", "method": {"name": "r²SCAN", "program": "The DFT code and BoltzTraP2 26.3.1", "known_error": "In our tests on 28 metals, its plasma frequencies missed the measured ones by 13% in the median and were mostly too high, most of all in the magnets Fe and FeSn, at 1.7 and 2.6 times the measured."}, "notes": ["BoltzTraP2 interpolated the bands from 2610 irreducible k-points. The sums over the Fermi surface are at 300 K, without spin–orbit coupling. The plasma frequency is Drude's, unscreened. All electrons are taken to have one mean free path λ, which isn't calculated. Correlations that make electrons heavier are left out."], "caution": "The crystal's structure or ground state is in some doubt; see the notes after the results.", "structure": {"cell": {"a": 3.412, "c": 10.446}, "sites": [["Y", "1a", 0, 0, 0], ["Y", "2g", 0, 0, 0.3285], ["Rh", "2h", 0.5, 0.5, 0.1656], ["Cu", "1d", 0.5, 0.5, 0.5]], "relaxed_in": "r²SCAN", "starting_structure": "a calculated one from the Open Quantum Materials Database"}, "values": {"plasma_frequency_eV": 4.71, "rms_fermi_velocity_1e5_m_per_s": 5.23, "resistivity_times_mean_free_path_1e-16_ohm_m2": 12.6, "lowest_plasma_frequency_eV": 4.64, "highest_plasma_frequency_eV": 4.75, "resistivity_times_mean_free_path_along_best_axis_1e-16_ohm_m2": 11.6, "resistivity_times_mean_free_path_along_worst_axis_1e-16_ohm_m2": 15.3}, "ground_state": {"method": "r²SCAN", "program": "dft", "energy_above_hull_meV_per_atom": 24, "magnetic_order": "none"}, "notes_on_the_results": {"notes": ["The plasma frequency is 4.75 eV in the ab plane and 4.64 along c, with a root mean square of 4.71. On their own k-mesh, these sums have 0.63 states per eV and atom at the Fermi level.", "The resistivity times λ is 11.6 × 10⁻¹⁶ Ω m² in the ab plane and 15.3 along c, with a harmonic mean of 12.6.", "The remaining notes are on the crystal's structure and ground state.", "Another structure of this formula, one from Alexandria in space group P-3m1, lies 8 meV per atom below the crystal."]}, "run_times": {"this_property": ["r²SCAN single point with band energies, 2 runs (6 atoms, 384 k-points): 12 s (bands at 180 k-points) and 20 s (bands at 72 k-points) on 4 vCPUs.", "r²SCAN single point with band energies, 8 runs (6 atoms, 384 k-points): from 6 s (bands at 385 k-points) to 58 s (bands at 1,050 k-points) on 16 vCPUs, summing to 2.9 min.", "BoltzTraP2, band interpolation and Boltzmann transport, 5 runs (6 atoms, 5 bands): from 9 s (180 irreducible k-points) to 60 s (2,610 irreducible k-points) on 4 vCPUs, summing to 1.8 min.", "Together these used 56 vCPU-minutes."]}}